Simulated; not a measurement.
{"subject": "a clean grain boundary", "material": "ZrO2 (monoclinic)", "boundary": "(011) twin boundary", "method": "Plane-wave PAW DFT in our DFT code, at 0 K, without vibrations or spin–orbit coupling. The cell is a periodic bicrystal of 96 atoms, with two equivalent boundaries about 15 Å apart. r²SCAN relaxed its atoms (to 0.01 eV/Å, from a shaken start in place of the program's test for saddles) and its third vector, with the other two held at r²SCAN's bulk lattice. The boundary's energy is the bicrystal's excess over the perfect crystal, on the same k-points in the plane. The work of separation is the energy to part one boundary into two faces in 2 times its repeat, so it has no plastic work and no larger reconstruction. The faces are as the cut leaves them, and may keep part of the boundary. They may also be rough, or rebuild within that repeat as they relax. r²SCAN relaxed the faces on a coarser mesh, and their energy is on one as fine as the bicrystal's. Wherever its k-points in the plane aren't the bicrystal's, the work counts from a further single point of the bicrystal on them. The values in HSE06 and PBEsol are single points on r²SCAN's structures, scaled evenly to each method's own bulk volume. The bicrystal's mesh has 11 k-points (7 in HSE06), a Gaussian smearing of 0.01 eV is extrapolated to none, and the smooth cutoff's middle is 540 eV in r²SCAN, 510 eV in HSE06 and 510 eV in PBEsol. The search for lower electronic states was on for these energies.", "search": "Potentials only proposed the structures. 5,041 trials, many with annealing, varied the grains' slide and the boundary's number of atoms, in repeats of up to 2 coincidence cells, at the crystal's own composition. Most ran on the learned potential NEP89, and the learned potential PET-MAD ranked the best. The first two searches, which were independent, did not end on the same energy. r²SCAN relaxed 3 candidates, and this is the lowest that ended soundly, or the simplest within 0.003 J/m² plus 0.7% of it. The cut is the weakest that the potential found in 449 trials, in the boundary's own repeat and a larger one. It tried flat and wavy cuts, and others from annealing which side each atom goes to, on a fitted count of broken bonds.", "lab_check": "Too few measurements could be compared to pass or fail our energies of oxides' boundaries. The mean error of r²SCAN was 0.83 J/m² for 2 loosely measured polycrystals, MgO and Al₂O₃ (45% of their size). Two or three ordered boundaries stood for each.", "our_tests": "These are of samples from all our crystals. Of 62 boundaries searched again, about three times as long and from other seeds, 4 fell by 3 to 5% in energy and no other by over 1%. In 30, grains 1.7 times as thick changed the energy by 1.3% on average (at most 6.5%), and the excess volume by 0.03 Å (10% of its mean). Relaxing 13 again, with no symmetry and the program's own tolerances and test for saddles, left 12 within 0.5%, while one grain of the other transformed. On six, VASP's r²SCAN was within 3% of our DFT code's in the work of separation, and in the energy within 4%, or 0.003 J/m² for a twin of 0.02.", "doubts": ["Its work of separation is an upper bound, as a larger repeat or a further search may find a weaker cut.", "Some of these results are doubtful; see the notes after them."], "geometry": {"relation": "The upper grain is the lower one turned by 180° about the boundary's normal.", "disorientation_deg": 90, "lower_grain's_directions": {"x": "[100]"}, "r²SCAN_lattice_constants_A": [5.153, 5.225, 5.33], "r²SCAN_beta_deg": 99.4, "space_group": "P2₁/c", "in_series": ["twins by 180° about the boundary's normal"]}, "boundary_energy_J_m2": {"r²SCAN": 0.606, "HSE06": 0.661, "PBEsol": 0.574}, "work_of_separation_J_m2": {"r²SCAN": 2.73, "HSE06": 2.43, "PBEsol": 2.58}, "agreement": "The methods agree on the sign of the boundary's energy, and span 14% of r²SCAN's value. The methods agree on the sign of the work of separation, and span 11% of r²SCAN's value.", "r²SCAN_plain_faces": {"about": "r²SCAN relaxed the perfect crystal's slab, 14 Å thick or more and in its smallest repeat, at the flat cut on this plane that the potential found weakest. Where the grains' planes differ, it's the mean of their two slabs. Those faces may be polar, and then lie far above the reconstructed ones that a real crystal would have. The work to those faces is the work of that cleaving less the boundary's energy.", "work_of_cleaving_the_perfect_crystal_J_m2": 3.16, "work_of_separation_to_those_faces_J_m2": 2.56}, "r²SCAN_form": {"about": "A bond joins unlike atoms within 2.83 Å, so any between like atoms go uncounted. An atom is disturbed if its nearest shells, of twelve or more atoms, lie, as a root mean square, over a tenth of the shortest bond from their places in either grain. A hole's radius is the distance from its middle to the nearest nucleus. Counts are for one boundary.", "excess_volume_A3_per_A2": -0.15, "repeat_in_coincidence_cells": 1, "repeat's_area_A2": 38.2, "the_boundary's_plane_is": "no mirror or glide plane", "disturbed_atoms_per_nm2": 73.3, "net_bonds_missing_per_nm2": -5.2, "bonds_cut_in_separation_per_nm2": 19.6, "shortest_distances_A": {"bicrystal": {"O–O": 2.48, "O–Zr": 2.0, "Zr–Zr": 3.29}, "bulk": {"O–O": 2.55, "O–Zr": 2.05, "Zr–Zr": 3.35}}, "roomiest_hole's_radius_A": {"bicrystal": 2.17, "bulk": 2.04}}, "r²SCAN_sites": {"about": "The 12 most disturbed of the boundary's unlike sites, and then the bulk's. The bulk's charges and moments are each element's mean.", "columns": ["element", "height_over_the_boundary_A", "in_each_repeat", "bonds", "shortest_bond_A", "mean_bond_A", "voronoi_volume_A3", "bader_charge_e"], "rows": [["O", -0.25, 1, 4, 2.1, 2.31, 13.3, -1.35], ["O", -0.47, 1, 4, 2.09, 2.16, 11.2, -1.34], ["O", -1.04, 1, 3, 2.03, 2.2, 13.0, -1.33], ["O", 1.7, 1, 4, 2.13, 2.27, 12.8, -1.36], ["O", -0.38, 1, 4, 2.19, 2.26, 13.2, -1.38], ["O", 1.01, 1, 3, 2.02, 2.1, 13.2, -1.32], ["Zr", -0.48, 1, 7, 2.0, 2.18, 9.5, 2.68], ["Zr", -0.4, 1, 7, 2.03, 2.2, 9.9, 2.66], ["O", -1.93, 1, 3, 2.0, 2.09, 13.3, -1.31], ["O", -3.53, 1, 3, 2.07, 2.12, 12.8, -1.3], ["O", 1.37, 1, 4, 2.14, 2.16, 11.4, -1.36], ["O", 2.55, 1, 3, 2.03, 2.09, 13.3, -1.33], ["Zr", "bulk", null, 7, 2.05, 2.16, 9.4, 2.69], ["O", "bulk", null, 4, 2.15, 2.21, 12.5, -1.34], ["O", "bulk", null, 3, 2.05, 2.09, 13.5, -1.34]]}, "band_edges_eV": {"about": "The bicrystal's levels are of its sampled k-points alone, which can miss their extremes by tenths of an eV, and a level within about 0.05 eV of an edge can't be told from it. The grains' edges are the perfect crystal's, aligned by the potentials at the atoms in their middles, and where the grains differ, the edge nearer to midgap is taken, and their offset alone narrows the cell's gap. A level beyond its edge, or a gap wider than the crystal's, comes from that sampling or the thin grains, and means only that no level was found in the gap there.", "r²SCAN": {"gap": 3.87, "the_perfect_crystal's_gap": 4.15, "highest_filled_level_over_the_valence_edge": 0.07, "lowest_empty_level_over_the_conduction_edge": 0.18, "upper_grain's_edges_over_the_lower's": -0.39}, "HSE06": {"gap": 5.02, "the_perfect_crystal's_gap": 5.29, "highest_filled_level_over_the_valence_edge": 0.04, "lowest_empty_level_over_the_conduction_edge": 0.22, "upper_grain's_edges_over_the_lower's": -0.45}, "PBEsol": {"gap": 3.42, "the_perfect_crystal's_gap": 3.59, "highest_filled_level_over_the_valence_edge": 0.05, "lowest_empty_level_over_the_conduction_edge": 0.24, "upper_grain's_edges_over_the_lower's": -0.36}}, "r²SCAN_other_forms": [{"repeat_in_coincidence_cells": 1, "boundary_energy_J_m2": 0.662, "excess_volume_A3_per_A2": -0.05}], "r²SCAN_structure": {"about": "The relaxed bicrystal, in Cartesian Å. One boundary lies at z = 14.67, and the other at about 1.", "cell": [[5.153, 0.0, 0.0], [0.871, 7.413, 0.0], [-0.041, -3.519, 29.349]], "atoms": ["O 3.26 1.07 1.18", "O 1.05 4.59 1.31", "Zr 5.17 6.61 1.33", "O 0.63 0.85 1.40", "Zr 4.98 2.79 1.41", "O 3.30 6.17 1.97", "O 3.84 3.57 2.86", "O 0.90 6.49 3.16", "O 1.08 2.63 3.20", "Zr 1.79 0.50 3.21", "Zr 2.20 4.66 3.40", "O 3.53 1.08 4.05", "O 3.19 6.17 4.45", "Zr 4.68 2.73 4.73", "O 5.74 4.67 4.95", "Zr 5.08 6.71 5.10", "O 0.67 0.86 5.11", "O 2.89 3.61 5.24", "O 3.15 0.12 6.67", "O 5.34 2.81 6.77", "Zr 1.79 4.31 6.83", "O 1.10 6.35 6.91", "Zr 1.33 0.93 7.16", "O 3.56 4.89 7.74", "O 2.47 2.53 7.86", "Zr 3.82 -0.93 8.44", "O 4.92 1.06 8.69", "Zr 4.24 3.11 8.77", "O 0.68 4.61 8.84", "O 2.00 -0.12 8.93", "O 3.13 3.80 10.36", "O 4.48 -0.86 10.49", "Zr 0.95 0.70 10.50", "O 5.44 2.74 10.65", "Zr 1.34 4.68 10.87", "O 2.83 1.25 11.15", "O 1.63 -1.08 11.55", "Zr 3.82 2.75 12.20", "Zr 3.37 -0.50 12.40", "O 4.94 4.79 12.41", "O 5.12 0.92 12.44", "O 2.19 3.84 12.75", "O 2.73 1.24 13.63", "Zr 1.05 4.63 14.19", "O 4.53 -0.85 14.21", "Zr 0.85 0.81 14.28", "O 4.98 2.82 14.29", "O 1.89 -1.07 14.43", "O 2.20 3.82 15.68", "Zr 3.27 -0.71 15.96", "O 4.80 0.82 16.04", "O 4.94 4.73 16.10", "Zr 3.83 2.73 16.19", "O 2.28 1.13 16.38", "O 1.71 -1.27 17.22", "Zr 1.34 4.58 17.57", "O 5.35 2.66 17.76", "Zr 0.85 0.60 17.88", "O 4.45 -0.86 17.99", "O 2.95 3.36 18.08", "O 2.17 0.28 19.40", "O 5.78 4.56 19.59", "Zr 4.21 3.10 19.67", "O 4.92 1.08 19.79", "Zr 3.77 -0.91 19.99", "O 3.37 4.95 20.36", "O 2.59 2.56 20.84", "Zr 1.33 1.01 21.25", "O 0.19 -0.97 21.46", "Zr 1.76 4.41 21.56", "O 5.35 2.94 21.67", "O 2.95 -0.15 21.84", "O 3.03 4.04 23.12", "O 0.63 0.96 23.28", "Zr 4.22 -0.51 23.39", "O 4.92 -2.54 23.49", "Zr 4.65 2.88 23.70", "O 3.40 1.34 24.11", "O 2.61 -1.06 24.59", "Zr 1.34 -2.61 24.96", "O 1.07 2.82 25.17", "Zr 1.77 0.80 25.29", "O 5.35 -0.67 25.37", "O 3.81 3.61 25.55", "O 3.03 0.53 26.88", "O 0.66 -2.66 26.97", "Zr 5.13 3.29 27.07", "O 0.63 1.23 27.19", "Zr 4.65 -0.68 27.38", "O 3.41 -2.25 27.73", "O 3.70 2.77 28.57", "Zr 2.15 1.16 28.76", "O 1.04 -0.83 28.85", "O 1.18 3.07 28.91", "Zr 1.84 -2.81 28.99", "O 3.78 0.08 29.27"]}, "notes_on_the_results": {"doubts": ["The grains are distorted even in their middles (an atom's neighbours lie up to 0.28 Å from their places), so the two boundaries interact. ", "Its other forms may differ from it only in their grains' thickness."]}, "run_times": ["search for the boundary's low forms, on the learned potential NEP89 (in LAMMPS) and the learned potential PET-MAD, 4 runs: 1,156 to 1,623 s each on 16 vCPUs (AMD EPYC, Intel Xeon).", "r²SCAN relaxation of the bulk, in our DFT code (12 atoms): 24 s on 16 vCPUs (AMD EPYC).", "r²SCAN relaxation of one form of the boundary, with single points of it and of the perfect crystal, in our DFT code, 3 runs (96 to 108 atoms): 87 to 103 s each on 16 vCPUs (AMD EPYC, Intel Xeon).", "r²SCAN single points of the bicrystal and the perfect crystal, in our DFT code (96 atoms): 700 s on 16 vCPUs (Intel Xeon).", "search for the weakest cut, on the learned potential PET-MAD, 2 runs (96 to 192 atoms): 125 to 393 s each on 16 vCPUs (AMD EPYC, Intel Xeon).", "r²SCAN relaxation and single point of the cleaved cell, in our DFT code (96 atoms): 268 s on 16 vCPUs (AMD EPYC).", "search for the weakest cut, by annealing on broken bonds and then on the learned potential PET-MAD, 2 runs (96 to 192 atoms): 438 to 506 s each on 16 vCPUs (AMD EPYC, Intel Xeon).", "r²SCAN relaxation and single point of the cleaved cell, in our DFT code, 2 runs (48 to 192 atoms): 17 to 49 s each on one H100.", "r²SCAN single point of the bicrystal, on the k-points of its wider cleaved cell, in our DFT code (96 atoms): 19 s on one H100.", "HSE06 relaxation of the bulk, in our DFT code (12 atoms): 101 s on 16 vCPUs (AMD EPYC).", "HSE06 single points of the bicrystal and the perfect crystal, in our DFT code (96 atoms): 57 s on one H100.", "HSE06 single point of the cleaved cell, in our DFT code (192 atoms): 91 s on one H100.", "HSE06 single point of the bicrystal, on the k-points of its wider cleaved cell, in our DFT code (96 atoms): 37 s on one H100.", "PBEsol relaxation of the bulk, in our DFT code (12 atoms): 20 s on 16 vCPUs (AMD EPYC).", "PBEsol single points of the bicrystal and the perfect crystal, in our DFT code (96 atoms): 17 s on one H100.", "PBEsol single point of the cleaved cell, in our DFT code (192 atoms): 14 s on one H100.", "PBEsol single point of the bicrystal, on the k-points of its wider cleaved cell, in our DFT code (96 atoms): 8 s on one H100.", "r²SCAN single points of the bicrystal and the perfect crystal, in our DFT code (108 atoms): 31 s on one H100.", "search for the perfect crystal's weakest flat cut, on the learned potential PET-MAD (48 atoms): 115 s on 8 vCPUs (AMD EPYC)."]}